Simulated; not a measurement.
{"material": "amorphous Ta₀.₇Hf₀.₃O₂.₃₅ on monolayer MoS₂", "family": "amorphous insulators on monolayer channels", "design": {"channel": "MoS2", "host": "Ta", "guest": "Hf", "share": 0.3, "nitrogen": 0}, "what": "one periodic stack of amorphous Ta₀.₇Hf₀.₃O₂.₃₅ and monolayer MoS₂, with two interfaces", "formula": "Hf10Mo12Ta24H8O84S24", "method": "A stack is periodic, with one perfect trigonal prismatic sheet of 12 formula units between the two faces of a film of the insulator. The film was melted and quenched alone by the learned potential PET-MAD, with every mass set to 25 u, and four hydrogens on each face, which extra anions balance (two H₂O in an oxide). Restraints kept it within 21 Å, the anions apart, and each hydrogen on an anion near its face. That potential, with D3's dispersion, laid the sheet on the film and set the stack's height. Then r²SCAN+rVV10 relaxed its atoms for up to about eight steps at Γ, and r²SCAN at one other k-point lined up the sheet and the film's middle by the potentials at their atoms. The insulator's edges are medians over 6 cells of the glass alone, which PET-MAD quenched and r²SCAN relaxed. They are from PBE0 with 1/ε∞ of exact exchange, in one snapshot of PET-MAD's zero-point and 300 K vibrations. The sheet is cut from the 2H crystal, as r²SCAN+rVV10 relaxes that. Its edges are the free sheet's in HSE06, each moved as spin–orbit coupling moves r²SCAN's. The code is our DFT code, but for the crystal, the spin–orbit shifts and the glass's ε∞, which are VASP's.", "check_against_measurements": {"summary": "This method failed its check, against 20 barriers for holes by photoemission on MoS₂ and WS₂ of one or more layers. A change of insulator was 1.31 eV off (root mean square), where 0.5 was allowed and predicting no change gives 1.28. The values were 1.0 eV off, and the worst, one each of TiO₂ and ZnO, 2.5 eV. Three changes of channel on silica were 0.95 eV off, against 0.57. Six conduction edges by internal photoemission were from 0.4 eV too low to 1.4 eV too high. These figures are from before hydrogen was tethered to the anions in the melt. The channel's gap, which the barrier for electrons subtracts, is unchecked, as are the density, the permittivity and the bonds.", "properties": {}}, "caveats": ["The barriers rest on the dipoles of the film's faces, which the potential and the assumed amount of hydrogen set, and the standard errors leave that out. The potential feels no long-range field, and nothing keeps a film unpolarised. So a stack's barriers are for the film's middle, between faces whose own can differ by 2 eV. An insulator that is grown on a sheet may meet it quite differently, and its screening of the sheet's gap isn't included.", "A stack has a gap if r²SCAN gives it over 0.3 eV at its one k-point. The others are averaged in, and the mean is unsound if they are the majority.", "By our own rule, a cell is partly crystallised if its cations' strongest Bragg peak is over half a perfect crystal's. Glassy ones have 0.15 to 0.4 of it, and some lie between.", "The hybrid's gaps of these glasses can miss those of real films by about 2 eV either way. Silica's is 9.9 eV against a measured 8.9 (Afanas'ev and Stesmans, 2000).", "The quick quench leaves defects in some films, such as molecules of water, or silicon with under four anions."], "this_stack": {"electron_barrier_ev": 1.527, "hole_barrier_ev": 2.13, "r2scan_gap_at_one_k_point_ev": 2.123}, "mean_of_all_stacks": {"electron_barrier_ev": 1.596, "hole_barrier_ev": 2.063, "percent_with_a_gap": 100.0}, "partly_crystallised": false, "strongest_bragg_peak_of_the_cations": 0.256, "closest_pair_across_without_hydrogen": {"atoms": "S–O", "angstrom": 2.94}, "hydrogens_on_no_anion": 0, "quench_ps": 14.1, "structure_from_learned_potential": {"lattice_angstrom": [[11.0, 0.0, 0.0], [-5.5, 9.526, 0.0], [0.0, 0.0, 25.709]], "sites_fractional": [["Mo", 0.1647, 0.6644, 0.062], ["S", 0.8329, 0.3336, 0.0016], ["S", 0.8314, 0.3302, 0.1226], ["Mo", 0.3308, 0.9973, 0.0615], ["S", 0.998, 0.664, 0.0018], ["S", 0.9992, 0.6649, 0.1231], ["Mo", 0.1646, 0.1638, 0.062], ["S", 0.8312, 0.8309, 0.0018], ["S", 0.8315, 0.8324, 0.1228], ["Mo", 0.3314, 0.4992, 0.0623], ["S", 0.9988, 0.1655, 0.0014], ["S", 0.9989, 0.1664, 0.1217], ["Mo", 0.4977, 0.8315, 0.0613], ["S", 0.1655, 0.4989, 0.0015], ["S", 0.1649, 0.499, 0.1226], ["Mo", 0.4983, 0.3313, 0.0625], ["S", 0.1633, 0.9967, 0.0014], ["S", 0.1654, 0.9979, 0.1225], ["Mo", 0.6645, 0.6654, 0.0626], ["S", 0.331, 0.3315, 0.0026], ["S", 0.3312, 0.3317, 0.1227], ["Mo", 0.8306, 0.9985, 0.0616], ["S", 0.4984, 0.6647, 0.0015], ["S", 0.4981, 0.6666, 0.1227], ["Mo", 0.6653, 0.1652, 0.0612], ["S", 0.3305, 0.8305, 0.001], ["S", 0.3318, 0.8318, 0.122], ["Mo", 0.8333, 0.4981, 0.0628], ["S", 0.4978, 0.1657, 0.0012], ["S", 0.4981, 0.1639, 0.1221], ["Mo", 0.9982, 0.8304, 0.0624], ["S", 0.6671, 0.4987, 0.0033], ["S", 0.6651, 0.4986, 0.1229], ["Mo", 0.9987, 0.3329, 0.0617], ["S", 0.6647, 0.9982, 0.0006], ["S", 0.6626, 0.9983, 0.1213], ["Ta", 0.0501, 0.7106, 0.6481], ["O", 0.6276, 0.144, 0.607], ["O", 0.4826, 0.3271, 0.5068], ["Ta", 0.0895, 0.021, 0.5784], ["Ta", 0.5381, 0.9438, 0.4857], ["O", 0.6304, 0.3808, 0.8418], ["Hf", 0.777, 0.0491, 0.3804], ["O", 0.3714, 0.4564, 0.6663], ["O", 0.5141, 0.3025, 0.6338], ["O", 0.0988, 0.1425, 0.7533], ["O", 0.2913, 0.0707, 0.5668], ["Ta", 0.4736, 0.7323, 0.771], ["O", 0.7824, 0.8848, 0.4208], ["O", 0.7095, 0.0594, 0.5169], ["O", 0.9727, 0.2608, 0.5323], ["O", 0.2361, 0.826, 0.6326], ["Ta", 0.5079, 0.4601, 0.8298], ["O", 0.606, 0.4839, 0.7589], ["Ta", 0.5209, 0.7677, 0.5808], ["O", 0.2602, 0.3863, 0.4297], ["O", 0.859, 0.5415, 0.35], ["O", 0.5122, 0.6407, 0.8234], ["O", 0.0273, 0.1783, 0.8477], ["O", 0.7678, 0.1997, 0.8827], ["Ta", 0.9384, 0.2847, 0.8445], ["O", 0.7397, 0.3476, 0.2745], ["O", 0.4973, 0.5818, 0.5767], ["Ta", 0.4074, 0.0214, 0.7608], ["O", 0.0852, 0.5597, 0.6852], ["Ta", 0.0358, 0.128, 0.6863], ["O", 0.6636, 0.8996, 0.3224], ["O", 0.0514, 0.4534, 0.8698], ["Ta", 0.2506, 0.5409, 0.6628], ["O", 0.7631, 0.2199, 0.3599], ["O", 0.5904, 0.1857, 0.7706], ["O", 0.4681, 0.8932, 0.7898], ["Ta", 0.1466, 0.7591, 0.4615], ["O", 0.1, 0.6942, 0.2899], ["O", 0.8888, 0.5431, 0.7853], ["O", 0.442, 0.8914, 0.5635], ["O", 0.1344, 0.4518, 0.3506], ["O", 0.9, 0.9272, 0.6936], ["O", 0.9335, 0.5597, 0.6053], ["O", 0.9575, 0.1695, 0.4275], ["O", 0.7638, 0.3812, 0.6949], ["O", 0.4998, 0.4729, 0.9034], ["Hf", 0.9292, 0.3415, 0.6988], ["Hf", 0.3736, 0.3482, 0.3714], ["O", 0.9398, 0.9225, 0.5202], ["O", 0.9604, 0.7263, 0.7089], ["O", 0.418, 0.0329, 0.6899], ["O", 0.1096, 0.6584, 0.3977], ["Ta", 0.1741, 0.57, 0.2932], ["Hf", 0.8029, 0.8871, 0.2711], ["O", 0.1895, 0.9413, 0.4776], ["O", 0.4665, 0.0754, 0.488], ["O", 0.6362, 0.7021, 0.2601], ["O", 0.1125, 0.3384, 0.6839], ["Ta", 0.0903, 0.2764, 0.4746], ["Ta", 0.7084, 0.3909, 0.773], ["O", 0.2409, 0.2403, 0.3159], ["O", 0.1189, 0.4701, 0.4755], ["Hf", 0.4974, 0.6998, 0.3096], ["O", 0.0255, 0.4337, 0.2482], ["Ta", 0.8522, 0.8082, 0.4643], ["O", 0.8597, 0.1388, 0.6819], ["O", 0.075, 0.6994, 0.856], ["O", 0.1719, 0.1749, 0.5117], ["O", 0.7156, 0.6233, 0.4805], ["O", 0.6918, 0.9019, 0.6044], ["O", 0.5447, 0.3477, 0.3441], ["O", 0.6777, 0.4959, 0.5752], ["O", 0.9337, 0.0501, 0.3317], ["O", 0.2067, 0.8432, 0.7628], ["O", 0.321, 0.112, 0.7899], ["O", 0.7009, 0.3823, 0.434], ["Ta", 0.0281, 0.7543, 0.7946], ["O", 0.2424, 0.1508, 0.8938], ["Ta", 0.7873, 0.7529, 0.72], ["O", 0.3307, 0.7106, 0.3442], ["O", 0.1587, 0.9376, 0.3469], ["O", 0.6867, 0.6102, 0.6667], ["Hf", 0.7226, 0.3584, 0.6159], ["Ta", 0.1694, 0.1267, 0.8249], ["O", 0.7865, 0.3703, 0.5324], ["Ta", 0.3347, 0.1361, 0.4876], ["Hf", 0.4091, 0.0191, 0.613], ["O", 0.4441, 0.5607, 0.3676], ["O", 0.3265, 0.3394, 0.8163], ["Ta", 0.5288, 0.4813, 0.63], ["Hf", 0.0102, 0.4624, 0.5497], ["O", 0.4118, 0.7153, 0.6441], ["Ta", 0.0983, 0.0508, 0.3123], ["O", 0.8973, 0.7927, 0.3152], ["O", 0.9735, 0.7721, 0.4237], ["O", 0.8948, 0.323, 0.6156], ["O", 0.3215, 0.7651, 0.4601], ["Hf", 0.261, 0.5755, 0.4081], ["O", 0.3338, 0.1893, 0.4192], ["Hf", 0.8045, 0.1167, 0.5874], ["O", 0.8381, 0.7539, 0.7878], ["O", 0.0686, 0.9311, 0.8267], ["O", 0.5439, 0.777, 0.5058], ["Ta", 0.6746, 0.4413, 0.5031], ["O", 0.0376, 0.9946, 0.2471], ["O", 0.7991, 0.0158, 0.2202], ["O", 0.1693, 0.1017, 0.6472], ["O", 0.1822, 0.52, 0.5933], ["O", 0.3341, 0.602, 0.2574], ["O", 0.3124, 0.6066, 0.7388], ["O", 0.6257, 0.7806, 0.7284], ["O", 0.0379, 0.6453, 0.5136], ["Ta", 0.7161, 0.3613, 0.3624], ["O", 0.9756, 0.0945, 0.602], ["Ta", 0.0124, 0.7357, 0.3454], ["O", 0.8881, 0.3046, 0.7757], ["O", 0.015, 0.8413, 0.6054], ["O", 0.5925, 0.9723, 0.4168], ["H", 0.8342, 0.3691, 0.2636], ["H", 0.8751, 0.0717, 0.1969], ["H", 0.0293, 0.3699, 0.2235], ["H", 0.7169, 0.4063, 0.2535], ["H", 0.7103, 0.2416, 0.8893], ["H", 0.0652, 0.6061, 0.8637], ["H", 0.3018, 0.2403, 0.9101], ["H", 0.5701, 0.4765, 0.9269]]}, "structure_after_r2scan": {"lattice_angstrom": [[11.0, 0.0, 0.0], [-5.5, 9.526, 0.0], [0.0, 0.0, 25.709]], "sites_fractional": [["Mo", 0.159, 0.651, 0.0663], ["S", 0.826, 0.319, 0.0054], ["S", 0.8261, 0.3164, 0.1271], ["Mo", 0.3255, 0.984, 0.0661], ["S", 0.9923, 0.6513, 0.0059], ["S", 0.9935, 0.6513, 0.1278], ["Mo", 0.1594, 0.1502, 0.0664], ["S", 0.8256, 0.8172, 0.0061], ["S", 0.8258, 0.8195, 0.1279], ["Mo", 0.3263, 0.4843, 0.0663], ["S", 0.9927, 0.1505, 0.0052], ["S", 0.9931, 0.1519, 0.1262], ["Mo", 0.4917, 0.8168, 0.0657], ["S", 0.1601, 0.485, 0.0052], ["S", 0.1594, 0.4839, 0.1267], ["Mo", 0.4924, 0.3172, 0.0669], ["S", 0.158, 0.9829, 0.0057], ["S", 0.1603, 0.9845, 0.1273], ["Mo", 0.659, 0.6517, 0.0672], ["S", 0.3258, 0.317, 0.0062], ["S", 0.3256, 0.3173, 0.1274], ["Mo", 0.825, 0.9843, 0.0662], ["S", 0.4931, 0.6504, 0.0055], ["S", 0.4915, 0.6512, 0.1274], ["Mo", 0.6588, 0.1506, 0.0659], ["S", 0.3248, 0.8171, 0.0052], ["S", 0.3259, 0.8175, 0.1269], ["Mo", 0.8271, 0.4847, 0.0671], ["S", 0.4921, 0.1515, 0.0053], ["S", 0.4926, 0.1501, 0.1271], ["Mo", 0.9925, 0.8177, 0.067], ["S", 0.6608, 0.4852, 0.0072], ["S", 0.6594, 0.4843, 0.1278], ["Mo", 0.9929, 0.3181, 0.0656], ["S", 0.6587, 0.9839, 0.0049], ["S", 0.6566, 0.9829, 0.1261], ["Ta", 0.0553, 0.7178, 0.6469], ["O", 0.6331, 0.1503, 0.6062], ["O", 0.4863, 0.3332, 0.5043], ["Ta", 0.0915, 0.0249, 0.5774], ["Ta", 0.5422, 0.9518, 0.4858], ["O", 0.6412, 0.3889, 0.8416], ["Hf", 0.7801, 0.0541, 0.3803], ["O", 0.3693, 0.4563, 0.6627], ["O", 0.5104, 0.2987, 0.6292], ["O", 0.1084, 0.1488, 0.7509], ["O", 0.2897, 0.072, 0.5641], ["Ta", 0.4748, 0.7321, 0.7709], ["O", 0.7822, 0.8886, 0.4208], ["O", 0.7144, 0.0675, 0.5164], ["O", 0.9797, 0.2709, 0.5314], ["O", 0.239, 0.8363, 0.6299], ["Ta", 0.5075, 0.4589, 0.8292], ["O", 0.5945, 0.469, 0.758], ["Ta", 0.5237, 0.7767, 0.5811], ["O", 0.2664, 0.395, 0.4278], ["O", 0.8612, 0.5464, 0.3462], ["O", 0.5132, 0.6387, 0.823], ["O", 0.0289, 0.1824, 0.8443], ["O", 0.7603, 0.1746, 0.882], ["Ta", 0.9291, 0.2778, 0.844], ["O", 0.7388, 0.3396, 0.2724], ["O", 0.5041, 0.5919, 0.5766], ["Ta", 0.4067, 0.019, 0.7605], ["O", 0.0882, 0.5677, 0.6839], ["Ta", 0.0415, 0.1356, 0.6847], ["O", 0.6672, 0.9048, 0.3228], ["O", 0.0294, 0.4451, 0.8717], ["Ta", 0.2528, 0.5458, 0.6622], ["O", 0.7671, 0.2252, 0.3599], ["O", 0.5896, 0.184, 0.7693], ["O", 0.4669, 0.8917, 0.7899], ["Ta", 0.1499, 0.7651, 0.4581], ["O", 0.1023, 0.6974, 0.2874], ["O", 0.8896, 0.5468, 0.7804], ["O", 0.4469, 0.9017, 0.5641], ["O", 0.1383, 0.4589, 0.3502], ["O", 0.9033, 0.9365, 0.6925], ["O", 0.9391, 0.569, 0.6032], ["O", 0.9606, 0.1752, 0.4275], ["O", 0.763, 0.3823, 0.6928], ["O", 0.4975, 0.4588, 0.9034], ["Hf", 0.9299, 0.3473, 0.6984], ["Hf", 0.3767, 0.3525, 0.3692], ["O", 0.9471, 0.9301, 0.5183], ["O", 0.9629, 0.7344, 0.7069], ["O", 0.4198, 0.0346, 0.6895], ["O", 0.1145, 0.6667, 0.3942], ["Ta", 0.1764, 0.5732, 0.2915], ["Hf", 0.807, 0.9027, 0.2688], ["O", 0.1927, 0.9484, 0.4725], ["O", 0.4693, 0.0825, 0.4877], ["O", 0.6403, 0.7206, 0.2548], ["O", 0.1143, 0.3451, 0.6838], ["Ta", 0.0956, 0.2856, 0.4734], ["Ta", 0.7074, 0.388, 0.7731], ["O", 0.2446, 0.2469, 0.3137], ["O", 0.1247, 0.4794, 0.4735], ["Hf", 0.5007, 0.7068, 0.3067], ["O", 0.028, 0.4277, 0.2488], ["Ta", 0.8582, 0.8148, 0.4627], ["O", 0.8635, 0.147, 0.6804], ["O", 0.0682, 0.6977, 0.8536], ["O", 0.1779, 0.1845, 0.5097], ["O", 0.7231, 0.6312, 0.4807], ["O", 0.6956, 0.9098, 0.6041], ["O", 0.5467, 0.3496, 0.3424], ["O", 0.6782, 0.4984, 0.574], ["O", 0.9383, 0.0535, 0.3328], ["O", 0.2054, 0.8436, 0.7608], ["O", 0.322, 0.1081, 0.7919], ["O", 0.7068, 0.3926, 0.4318], ["Ta", 0.0251, 0.7538, 0.7916], ["O", 0.2333, 0.1461, 0.8935], ["Ta", 0.7888, 0.7595, 0.7169], ["O", 0.3356, 0.7168, 0.342], ["O", 0.163, 0.9423, 0.3421], ["O", 0.6837, 0.6077, 0.6667], ["Hf", 0.7262, 0.3641, 0.6147], ["Ta", 0.1682, 0.1271, 0.8236], ["O", 0.7916, 0.3772, 0.5307], ["Ta", 0.3363, 0.1424, 0.4856], ["Hf", 0.4154, 0.0344, 0.6128], ["O", 0.4511, 0.566, 0.3637], ["O", 0.3261, 0.3382, 0.8158], ["Ta", 0.5285, 0.4818, 0.6278], ["Hf", 0.0155, 0.4725, 0.5479], ["O", 0.4136, 0.7219, 0.6445], ["Ta", 0.1015, 0.0572, 0.3095], ["O", 0.9023, 0.8015, 0.3103], ["O", 0.9763, 0.7789, 0.4194], ["O", 0.8992, 0.3321, 0.6144], ["O", 0.3252, 0.7724, 0.4583], ["Hf", 0.2674, 0.5832, 0.4062], ["O", 0.3339, 0.1939, 0.4169], ["Hf", 0.8103, 0.1252, 0.587], ["O", 0.8296, 0.7489, 0.7847], ["O", 0.0617, 0.9311, 0.8223], ["O", 0.5459, 0.7843, 0.5058], ["Ta", 0.6794, 0.4475, 0.5014], ["O", 0.037, 0.0082, 0.2442], ["O", 0.8007, 0.0482, 0.2271], ["O", 0.175, 0.1087, 0.6457], ["O", 0.1857, 0.5282, 0.5922], ["O", 0.3352, 0.6048, 0.2552], ["O", 0.3146, 0.6069, 0.7378], ["O", 0.6255, 0.7829, 0.7272], ["O", 0.0389, 0.6522, 0.5104], ["Ta", 0.7194, 0.3661, 0.3602], ["O", 0.9805, 0.1025, 0.6009], ["Ta", 0.0138, 0.7416, 0.3418], ["O", 0.8809, 0.3064, 0.7753], ["O", 0.0132, 0.8466, 0.6052], ["O", 0.5964, 0.9796, 0.4168], ["H", 0.8302, 0.3521, 0.2617], ["H", 0.8732, 0.1194, 0.2056], ["H", 0.0401, 0.3838, 0.2184], ["H", 0.7189, 0.3964, 0.2493], ["H", 0.7174, 0.2143, 0.9037], ["H", 0.052, 0.6028, 0.8632], ["H", 0.2892, 0.2325, 0.9124], ["H", 0.5692, 0.4586, 0.9251]]}, "definitions": "The barrier for holes is the channel's valence edge less the insulator's, and that for electrons is the insulator's conduction edge less the channel's. By our own rule, the glass's valence edge passes over one filled level for every 20 anions, which in oxides usually puts it 0.2 to 0.7 eV under the highest, and with nitrogen can put it further. Its conduction edge passes over up to as many empty levels that are spread over fewer than ten atoms.", "run_times": ["r²SCAN and HSE06 on the channel in our DFT code, 2 runs (3 to 12 atoms): 8 to 30 s each on 16 vCPUs (AMD EPYC, Intel Xeon).", "melt, quench and vibrations of the glass with PET-MAD, 6 runs (97 atoms): 1,628 to 2,008 s each on 4 vCPUs (AMD EPYC).", "r²SCAN relaxation of the glass in our DFT code, 6 runs (97 atoms): 129 to 604 s each on 16 vCPUs (AMD EPYC, Intel Xeon).", "levels of the glass in our DFT code, once with HSE06 and twice with dielectric-dependent PBE0, 6 runs (97 atoms): 219 to 440 s each on 16 vCPUs (AMD EPYC, Intel Xeon).", "melt and quench of the film with PET-MAD, 16 runs (126 atoms): 765 to 1,824 s each on 4 vCPUs (AMD EPYC, Intel Xeon).", "relaxation of the sheet on the film with PET-MAD and D3, 16 runs (162 atoms): 427 to 564 s each on 4 vCPUs (AMD EPYC).", "r²SCAN+rVV10 relaxation of the stack in our DFT code, 16 runs (162 atoms): 81 to 314 s each on 16 vCPUs (AMD EPYC, Intel Xeon)."]}